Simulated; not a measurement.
{"formula": "W", "space_group": "Im-3m", "property": "dilute substitutional solute", "of": {"solute": "Si"}, "method": {"name": "r²SCAN supercell, relaxed in a fixed cell and corrected for its strain", "program": "dft", "known_error": "In pure non-magnetic metals, plain r²SCAN missed 22 measured heats of solution by 0.13 eV on average and up to 0.5, 32 changes of volume by 0.6 Å³ and up to 3.8, with transition metals' the worst, and 18 bindings with a vacancy by 0.07 eV and up to 0.2, and all three heats at saturation were 0.3 to 0.7 eV too high."}, "notes": ["One atom of Si took the place of one of W in a supercell of 54 atoms that repeats every 9.5 Å, and the atoms were relaxed in the fixed cell.", "No site between the atoms was calculated. Each relaxation kept its starting symmetry, so a lower form with less would have been missed. Zero-point motion and the entropy of vibrations are left out.", "The values leave out spin–orbit coupling."], "structure": {"cell": {"a": 3.169}, "sites": [["W", "2a", 0, 0, 0]], "relaxed_in": "r²SCAN", "starting_structure": "a measured one from the Crystallography Open Database"}, "values": {"replaces": "W", "heat_of_solution_from_its_element_eV": 0.47, "heat_of_solution_at_saturation_eV": 0.95, "change_of_volume_Å3_per_solute_atom": -3.4, "strongest_binding_with_a_neighbouring_vacancy_eV": 0.37}, "ground_state": {"method": "r²SCAN", "program": "dft", "energy_above_hull_meV_per_atom": 0, "magnetic_order": "none"}, "notes_on_the_results": {"notes": ["Its heat of solution is 0.47 eV, counted from Si (space group Fd-3m). At saturation the heat is 0.95 eV, with a chemical potential, counted from the element at 0 K, of −0.47 eV for Si, in equilibrium with solid W₂Si from OQMD. That heat depends on how stable solid W₂Si really is, for which only a predicted structure was used. The higher that is, the less dissolves.", "Relaxing moves the nearest atoms: 14 W by under 0.01 Å on average. By the cell's stress and the host's bulk modulus, each atom of Si would shrink the crystal by 3.4 Å³, or 21% of a mean atom's volume. No moment was put on the solute.", "Its binding energy with a vacancy of W at 2.74 Å is 0.37 eV, so they attract. There the Si moves 0.18 Å towards the empty site. With other neighbours it is 0.03 eV for W at 3.17 Å. Each is counted from the solute and the vacancy in cells of their own, with every cell corrected for its strain."]}, "run_times": {"this_property": ["Choice of a supercell: 3 s on 16 vCPUs (Intel Xeon).", "r²SCAN single point, 3 runs (1 atom, 24×24×24 k-mesh): 5 s each on 4 vCPUs (AMD EPYC), summing to 15 s.", "r²SCAN single point, 8 runs: from 21 s (54 atoms, 3×3×3 k-mesh, spin-polarised) to 2.3 min (53 atoms, 256 k-points) on 16 vCPUs (AMD EPYC), summing to 8.8 min.", "r²SCAN relaxation in a fixed cell, 8 runs (3×3×3 k-mesh): from 11 s (54 atoms, 4 steps) to 50 s (53 atoms, 6 steps) on 16 vCPUs (AMD EPYC), summing to 3.8 min.", "Together these used 3.4 vCPU-hours.", "Its runs, timed or not, include those on the perfect crystal, but not any shared ones behind its elements' energies and its competing phases."]}}